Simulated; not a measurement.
{"formula": "Hf3NiBe2Al3", "space_group": "P-62m", "property": "relaxed structure and formation energy", "method": {"name": "r²SCAN", "program": "dft", "known_error": "On alloys and other crystals with few anions or none in our tests, it missed measured formation enthalpies by 0.05 eV per atom and volumes by 1.5% on average. Its competing phases and elements may have used any of our builds. Put on one zero, their energies agreed within 0.13 meV per atom in nine of ten, but about one magnetic run in fifty ended in another state."}, "notes": ["A learned potential took the relaxation's first steps, and DFT finished it. No distortion of lower symmetry was looked for, except any that an order of spins or orbitals brings, so the crystal may be unstable against one.", "The values with spin–orbit coupling rest on a further run, with no atom moved. All the others leave it out.", "The hull is built from a list of measured and predicted phases of these elements, in the same method. Most of those were relaxed by a learned potential and then loosely by DFT, which in a few left the potential's cell as it was.", "In our tests the cohesive energies of 22 transition metals missed by 0.4 eV per atom on average, and a compound carries its elements' errors in proportion.", "The states at the Fermi level are averaged over about 0.1 eV.", "Our list of phases has no other structure of this formula, so none was compared."], "values": {"formation_energy_eV_per_atom": -0.545, "energy_above_hull_meV_per_atom": 0, "cohesive_energy_eV_per_atom": 5.22, "band_gap_eV": 0.0, "states_at_fermi_level_per_eV_per_atom": 0.3, "unenhanced_sommerfeld_coefficient_mJ_per_K2_per_mol_of_atoms": 0.72, "density_g_per_cm3": 8.47, "volume_Å3_per_atom": 15.09, "magnetic_order": "none", "formation_energy_with_spin_orbit_eV_per_atom": -0.545, "band_gap_with_spin_orbit_eV": 0.0, "states_at_fermi_level_with_spin_orbit_per_eV_per_atom": 0.31, "dimensions_of_bonding": 3, "is_polar": false, "nearest_neighbours_Å": {"Be–Al": 2.43, "Ni–Al": 2.5, "Hf–Ni": 2.64}, "neighbours": {"Hf": "1 Ni at 2.64 Å, 4 Be at 2.73 Å, 6 Al (2 at 2.89 and 4 at 3.02 Å) and 4 Hf at 3.30 Å", "Ni": "6 Al at 2.50 Å and 3 Hf at 2.64 Å", "Be": "3 Al at 2.43 Å and 6 Hf at 2.73 Å", "Al": "2 Be at 2.43 Å, 2 Ni at 2.50 Å, 2 Al at 2.72 Å and 6 Hf (2 at 2.89 and 4 at 3.02 Å)"}, "shortest_distances_of_other_pairs_Å": {"Be–Be": 3.66, "Ni–Ni": 3.9}, "lowest_mixture_of_other_formulas": [{"formula": "Hf2Be2Al", "space_group": "P4/mbm", "share_of_atoms": 0.336, "formation_energy_eV_per_atom": -0.362, "structure_is_from": "OQMD"}, {"formula": "Hf4NiAl7", "space_group": "Pm", "share_of_atoms": 0.31, "formation_energy_eV_per_atom": -0.561, "structure_is_from": "our own calculations"}, {"formula": "HfNiAl", "space_group": "P-62m", "share_of_atoms": 0.256, "formation_energy_eV_per_atom": -0.674, "structure_is_from": "the Materials Project"}, {"formula": "Hf2Be17", "space_group": "R-3m", "share_of_atoms": 0.098, "formation_energy_eV_per_atom": -0.245, "structure_is_from": "the Materials Project"}], "energy_above_that_mixture_meV_per_atom": -53}, "structure": {"cell": {"a": 6.343, "c": 3.898}, "sites": [["Hf", "3f", 0.4164, 0, 0], ["Ni", "1a", 0, 0, 0], ["Be", "2d", "1/3", "2/3", 0.5], ["Al", "3g", 0.7524, 0, 0.5]], "relaxed_in": "r²SCAN", "before_relaxation": {"source": "a guess, made by putting other elements into another crystal's structure, and relaxing or resizing it with learned potentials", "space_group": "P-62m", "cell": {"a": 6.332, "c": 3.882}, "sites": [["Hf", "3f", 0.4184, 0, 0], ["Ni", "1a", 0, 0, 0], ["Be", "2d", "1/3", "2/3", 0.5], ["Al", "3g", 0.7523, 0, 0.5]]}}, "notes_on_the_results": {"notes": ["The formation energy is relative to hcp Hf, ferromagnetic fcc Ni, hcp Be and fcc Al.", "The relaxed crystal is itself among the listed phases, one built by analogy with a form of Hf₃NiCu₂Al₃.", "No lower state came from starting with parallel spins."]}, "run_times": {"relaxation_and_ground_state": ["The learned potential PET-OMat, first guess at the structure, which DFT may not use (9 atoms): 9 s on 4 vCPUs (AMD EPYC).", "r²SCAN single point, 5 runs (9 atoms): from 13 s (324 k-points, light settings) to 24 s (832 k-points) on 4 vCPUs (Intel Xeon), summing to 93 s.", "r²SCAN relaxation (9 atoms, 360 k-points, 6 steps): 28 s on 4 vCPUs (Intel Xeon).", "r²SCAN single point with band energies (9 atoms, 360 k-points, bands at 168 k-points): 11 s on 16 vCPUs (Intel Xeon).", "r²SCAN single point with density of states (9 atoms, 200 k-points, 1,600-point k-mesh for the density of states): 19 s on 4 vCPUs (Intel Xeon).", "r²SCAN+SOC single point with density of states (9 atoms, 200 k-points, 1,600-point k-mesh for the density of states): 33 s on 16 vCPUs (Intel Xeon).", "Together these used 22 vCPU-minutes."]}}